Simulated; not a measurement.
{"material": "amorphous TiO₂ on Si", "family": "amorphous insulators on silicon, germanium and other cubic channels", "design": {"channel": "Si", "host": "Ti", "guest": null, "share": 0.4, "nitrogen": 0}, "what": "one periodic stack of amorphous TiO₂ and Si(001), with two interfaces", "formula": "Ti38O92Si88", "method": "A stack is periodic, with two abrupt interfaces on Si(001), and has no native oxide, interlayer, hydrogen or fixed charge. The insulator has just enough extra anions to take the electrons of the faces' cut bonds. The insulator was melted and quenched between the faces by the learned potential PET-MAD, with every mass set to 25 u, under restraints that keep the channel whole, its back bonds free of anions, the anions apart and the film unpolarised. Then r²SCAN relaxed it for up to about eight steps at one k-point, with the channel's inner planes held, and lined up the two sides by the potentials at their atoms. The insulator's edges are medians over 6 cells of the glass alone, which PET-MAD quenched and r²SCAN relaxed. They are from PBE0 with 1/ε∞ of exact exchange, in one snapshot of PET-MAD's zero-point and 300 K vibrations. The channel's edges are HSE06's at r²SCAN's lattice, with the valence edge raised as spin–orbit coupling raises r²SCAN's. The code is our DFT code, but for the channel's lattice and spin–orbit shift and the glass's ε∞, which are VASP's.", "check_against_measurements": {"summary": "This method failed its check, against internal photoemission from one group on 12 channels and photoemission from seven groups on silicon. Between channels, a change in the insulator's conduction edge over the channel's valence edge was 0.68 eV off (root mean square), where 0.5 was allowed and predicting no change gives 0.70. A change of insulator was 0.69 eV off for electrons, against 0.64, and 0.87 for holes, against 0.92. Without silica, both were about twice as far off as predicting no change. Against internal photoemission, the conduction edges of insulators other than silica lay 0.5 eV too low on silicon, on average, and 0.5 eV too high on germanium. Barriers for holes were 0.7 eV too high on average, and Al₂O₃'s and HfO₂'s on silicon 0.9 to 2.3 eV too high. Nine of the alloy channels weren't compared, SiGe among them. The channel's gap, which the barrier for electrons subtracts, is unchecked, as are the density, the permittivity and the bonds.", "properties": {}}, "caveats": ["The potential feels no long-range field, and it sets where the ions near the interface end up, and so the interface's dipole. Melting eight pairs again in r²SCAN moved their mean barriers by up to 0.7 eV, and the standard errors leave that out.", "A stack has a gap if r²SCAN gives it over 0.3 eV at its one k-point. The others are averaged in, and the mean is unsound if they are the majority.", "By our own rule, a cell is partly crystallised if its cations' strongest Bragg peak is over half a perfect crystal's. Glassy ones have 0.15 to 0.4 of it, and some lie between.", "The hybrid's gaps of these glasses can miss those of real films by about 2 eV either way. Silica's is 9.9 eV against a measured 8.9 (Afanas'ev and Stesmans, 2000)."], "against_photoemission": "In this design's mean, the barrier for holes is 1.27 eV above one group's measured value.", "this_stack": {"electron_barrier_ev": null, "hole_barrier_ev": null, "r2scan_gap_at_one_k_point_ev": 0.17}, "mean_of_all_stacks": {"electron_barrier_ev": null, "hole_barrier_ev": null, "percent_with_a_gap": 20.0}, "partly_crystallised": false, "strongest_bragg_peak_of_the_cations": 0.367, "mean_atom_of_the_channel_faces": {"bonds_to_insulator_anions": 2.0, "bonds_to_insulator_cations": 0.0, "bonds_along_the_face": 0.0, "share_with_under_four_bonds": 0.0}, "largest_force_left_ev_angstrom": 0.063, "quench_ps": 14.4, "structure_from_learned_potential": {"lattice_angstrom": [[10.88, 0.0, 0.0], [0.0, 10.88, 0.0], [0.0, 0.0, 30.471]], "sites_fractional": [["Si", 0.9704, 0.9868, 0.4472], ["Si", 0.2746, 0.2742, 0.453], ["Si", 0.0194, 0.5251, 0.4441], ["Si", 0.2293, 0.7239, 0.4434], ["Si", 0.5174, 0.0233, 0.4516], ["Si", 0.7367, 0.2189, 0.4525], ["Si", 0.475, 0.4886, 0.4482], ["Si", 0.7725, 0.7738, 0.4462], ["Si", 0.1257, 0.3712, 0.4049], ["Si", 0.3763, 0.1295, 0.4058], ["Si", 0.1239, 0.8805, 0.4048], ["Si", 0.3725, 0.621, 0.3992], ["Si", 0.6297, 0.3753, 0.4091], ["Si", 0.8673, 0.1227, 0.4003], ["Si", 0.621, 0.878, 0.4046], ["Si", 0.8755, 0.6299, 0.4007], ["Si", 0.9994, 0.2494, 0.3587], ["Si", 0.2517, 0.0031, 0.3597], ["Si", 0.0025, 0.755, 0.3572], ["Si", 0.2463, 0.4945, 0.3567], ["Si", 0.5036, 0.2533, 0.36], ["Si", 0.7449, 0.9969, 0.3566], ["Si", 0.5003, 0.7511, 0.3581], ["Si", 0.7485, 0.4981, 0.3595], ["Si", 0.125, 0.125, 0.3124], ["Si", 0.375, 0.375, 0.3124], ["Si", 0.125, 0.625, 0.3124], ["Si", 0.375, 0.875, 0.3124], ["Si", 0.625, 0.125, 0.3124], ["Si", 0.875, 0.375, 0.3124], ["Si", 0.625, 0.625, 0.3124], ["Si", 0.875, 0.875, 0.3124], ["Si", 0.0, 0.0, 0.2678], ["Si", 0.25, 0.25, 0.2678], ["Si", 0.0, 0.5, 0.2678], ["Si", 0.25, 0.75, 0.2678], ["Si", 0.5, 0.0, 0.2678], ["Si", 0.75, 0.25, 0.2678], ["Si", 0.5, 0.5, 0.2678], ["Si", 0.75, 0.75, 0.2678], ["Si", 0.125, 0.375, 0.2232], ["Si", 0.375, 0.125, 0.2232], ["Si", 0.125, 0.875, 0.2232], ["Si", 0.375, 0.625, 0.2232], ["Si", 0.625, 0.375, 0.2232], ["Si", 0.875, 0.125, 0.2232], ["Si", 0.625, 0.875, 0.2232], ["Si", 0.875, 0.625, 0.2232], ["Si", 0.0, 0.25, 0.1785], ["Si", 0.25, 0.0, 0.1785], ["Si", 0.0, 0.75, 0.1785], ["Si", 0.25, 0.5, 0.1785], ["Si", 0.5, 0.25, 0.1785], ["Si", 0.75, 0.0, 0.1785], ["Si", 0.5, 0.75, 0.1785], ["Si", 0.75, 0.5, 0.1785], ["Si", 0.125, 0.125, 0.1339], ["Si", 0.375, 0.375, 0.1339], ["Si", 0.125, 0.625, 0.1339], ["Si", 0.375, 0.875, 0.1339], ["Si", 0.625, 0.125, 0.1339], ["Si", 0.875, 0.375, 0.1339], ["Si", 0.625, 0.625, 0.1339], ["Si", 0.875, 0.875, 0.1339], ["Si", 0.9966, 0.9969, 0.0887], ["Si", 0.2524, 0.2482, 0.0891], ["Si", 0.9999, 0.4957, 0.0878], ["Si", 0.25, 0.7519, 0.0901], ["Si", 0.5014, 0.9939, 0.0891], ["Si", 0.7509, 0.2471, 0.0878], ["Si", 0.5014, 0.4941, 0.0911], ["Si", 0.7539, 0.7476, 0.0873], ["Si", 0.128, 0.3694, 0.0433], ["Si", 0.3696, 0.1126, 0.0457], ["Si", 0.1209, 0.8695, 0.0446], ["Si", 0.3747, 0.6192, 0.0497], ["Si", 0.6151, 0.366, 0.0445], ["Si", 0.8672, 0.1125, 0.0421], ["Si", 0.625, 0.8704, 0.0427], ["Si", 0.8695, 0.6123, 0.0412], ["Si", 0.0195, 0.2176, 0.0032], ["Si", 0.2252, 0.0115, 0.9995], ["Si", 0.0212, 0.7201, 0.0014], ["Si", 0.2377, 0.5209, 0.0024], ["Si", 0.5034, 0.2213, 0.0008], ["Si", 0.7143, 0.0154, 0.9932], ["Si", 0.5182, 0.7147, 0.005], ["Si", 0.7166, 0.5032, 0.9978], ["O", 0.1192, 0.0052, 0.7332], ["Ti", 0.338, 0.2832, 0.7303], ["O", 0.6384, 0.9123, 0.7122], ["O", 0.6963, 0.4308, 0.7378], ["Ti", 0.793, 0.5019, 0.6936], ["O", 0.9158, 0.5857, 0.5713], ["O", 0.5216, 0.2199, 0.7156], ["O", 0.143, 0.5088, 0.6656], ["O", 0.24, 0.2301, 0.5023], ["O", 0.1447, 0.0171, 0.8196], ["O", 0.95, 0.2694, 0.9604], ["Ti", 0.5147, 0.7055, 0.6171], ["O", 0.8011, 0.6493, 0.901], ["O", 0.5807, 0.2674, 0.6145], ["Ti", 0.6362, 0.0839, 0.704], ["O", 0.978, 0.7711, 0.9535], ["Ti", 0.7676, 0.1603, 0.8268], ["Ti", 0.2825, 0.9795, 0.7798], ["O", 0.3345, 0.7538, 0.8769], ["O", 0.8704, 0.8786, 0.8722], ["O", 0.7068, 0.1477, 0.7555], ["Ti", 0.9898, 0.9301, 0.8309], ["Ti", 0.8463, 0.9988, 0.6264], ["Ti", 0.8883, 0.4432, 0.5415], ["O", 0.5083, 0.5615, 0.4932], ["O", 0.6885, 0.4547, 0.6513], ["O", 0.747, 0.4289, 0.953], ["O", 0.1966, 0.9614, 0.6495], ["O", 0.4787, 0.7643, 0.5597], ["O", 0.8388, 0.0683, 0.5739], ["O", 0.0959, 0.1005, 0.569], ["O", 0.8921, 0.8932, 0.6972], ["O", 0.5202, 0.9435, 0.9062], ["O", 0.1249, 0.6248, 0.4586], ["Ti", 0.3367, 0.3611, 0.9193], ["Ti", 0.0584, 0.384, 0.6946], ["O", 0.7494, 0.1257, 0.6608], ["O", 0.3754, 0.3828, 0.4612], ["O", 0.2372, 0.4032, 0.583], ["O", 0.7932, 0.1976, 0.8856], ["O", 0.9375, 0.4046, 0.8818], ["Ti", 0.3685, 0.8569, 0.5295], ["O", 0.1232, 0.1171, 0.9882], ["O", 0.1129, 0.2719, 0.6538], ["O", 0.405, 0.5876, 0.6201], ["O", 0.6809, 0.3009, 0.8172], ["Ti", 0.1929, 0.6625, 0.851], ["O", 0.9542, 0.4771, 0.4878], ["O", 0.4245, 0.2674, 0.9587], ["O", 0.6767, 0.0282, 0.8424], ["Ti", 0.4186, 0.4651, 0.8281], ["O", 0.296, 0.1452, 0.6873], ["O", 0.8475, 0.652, 0.6554], ["Ti", 0.8445, 0.3232, 0.9194], ["Ti", 0.1082, 0.952, 0.5962], ["O", 0.718, 0.7244, 0.4927], ["Ti", 0.9335, 0.1646, 0.5352], ["O", 0.4541, 0.9709, 0.4962], ["O", 0.0257, 0.3061, 0.5447], ["O", 0.2765, 0.9562, 0.9535], ["O", 0.1033, 0.6078, 0.7999], ["O", 0.2152, 0.3846, 0.7349], ["O", 0.5316, 0.7487, 0.7702], ["Ti", 0.22, 0.666, 0.7536], ["O", 0.0668, 0.6994, 0.7225], ["O", 0.0956, 0.3026, 0.8202], ["O", 0.6724, 0.6614, 0.5871], ["Ti", 0.0904, 0.1683, 0.7865], ["O", 0.2604, 0.4906, 0.8618], ["O", 0.876, 0.8752, 0.4605], ["O", 0.3291, 0.1816, 0.5937], ["Ti", 0.7521, 0.7908, 0.6904], ["Ti", 0.2808, 0.4729, 0.6338], ["Ti", 0.3589, 0.9779, 0.6695], ["Ti", 0.4376, 0.2195, 0.6365], ["O", 0.5986, 0.6937, 0.6776], ["O", 0.6144, 0.1273, 0.9864], ["O", 0.6257, 0.7812, 0.8548], ["O", 0.995, 0.0577, 0.645], ["O", 0.1294, 0.6199, 0.9914], ["O", 0.2379, 0.8905, 0.5653], ["O", 0.1789, 0.3081, 0.9087], ["Ti", 0.617, 0.3068, 0.7612], ["O", 0.8883, 0.3707, 0.6726], ["O", 0.744, 0.9599, 0.9451], ["O", 0.384, 0.9322, 0.7264], ["O", 0.3388, 0.6325, 0.8057], ["O", 0.2097, 0.819, 0.7725], ["O", 0.5004, 0.0619, 0.6545], ["Ti", 0.102, 0.4037, 0.8685], ["O", 0.0436, 0.219, 0.73], ["O", 0.619, 0.6144, 0.9875], ["O", 0.6255, 0.1218, 0.4654], ["O", 0.837, 0.6136, 0.8158], ["Ti", 0.8444, 0.712, 0.602], ["O", 0.3998, 0.9178, 0.8156], ["Ti", 0.3843, 0.8623, 0.9212], ["O", 0.2752, 0.1572, 0.7728], ["Ti", 0.4646, 0.7605, 0.8225], ["O", 0.4425, 0.3573, 0.8726], ["O", 0.0853, 0.8049, 0.8608], ["O", 0.4434, 0.7631, 0.9626], ["Ti", 0.7416, 0.3045, 0.6315], ["O", 0.9974, 0.0625, 0.4918], ["O", 0.9533, 0.4824, 0.7388], ["Ti", 0.0277, 0.8649, 0.7295], ["Ti", 0.9413, 0.6231, 0.7668], ["O", 0.9532, 0.8383, 0.7832], ["O", 0.8191, 0.2404, 0.4966], ["O", 0.5531, 0.5617, 0.84], ["Ti", 0.7108, 0.6307, 0.8518], ["O", 0.3096, 0.4891, 0.9573], ["O", 0.0723, 0.5941, 0.8882], ["O", 0.8242, 0.322, 0.5828], ["O", 0.9316, 0.0971, 0.8122], ["Ti", 0.9538, 0.7275, 0.8973], ["Ti", 0.1159, 0.1232, 0.6808], ["Ti", 0.1967, 0.2494, 0.5599], ["O", 0.4457, 0.3687, 0.7775], ["O", 0.745, 0.8568, 0.6306], ["Ti", 0.4814, 0.7725, 0.7123], ["O", 0.3704, 0.3613, 0.667], ["Ti", 0.6827, 0.9262, 0.8877], ["Ti", 0.6371, 0.6159, 0.5269], ["O", 0.2982, 0.7667, 0.4879], ["O", 0.803, 0.6715, 0.7321], ["O", 0.4279, 0.8278, 0.6505], ["O", 0.3515, 0.6663, 0.7163], ["O", 0.9637, 0.8535, 0.5984], ["O", 0.728, 0.4831, 0.5254]]}, "structure_after_r2scan": {"lattice_angstrom": [[10.88, 0.0, 0.0], [0.0, 10.88, 0.0], [0.0, 0.0, 30.471]], "sites_fractional": [["Si", 0.9731, 0.992, 0.4447], ["Si", 0.278, 0.2836, 0.4501], ["Si", 0.0198, 0.531, 0.4421], ["Si", 0.2296, 0.7271, 0.4411], ["Si", 0.5198, 0.0289, 0.4488], ["Si", 0.7374, 0.2233, 0.4492], ["Si", 0.4787, 0.4957, 0.4456], ["Si", 0.7748, 0.7818, 0.4443], ["Si", 0.1252, 0.3755, 0.4043], ["Si", 0.3765, 0.1342, 0.405], ["Si", 0.1257, 0.8844, 0.4039], ["Si", 0.3732, 0.6252, 0.3977], ["Si", 0.6321, 0.3805, 0.4082], ["Si", 0.8688, 0.1261, 0.3987], ["Si", 0.6214, 0.8813, 0.4036], ["Si", 0.8753, 0.6346, 0.4], ["Si", 0.0014, 0.2517, 0.3578], ["Si", 0.2538, 0.0053, 0.3588], ["Si", 0.0041, 0.7573, 0.3566], ["Si", 0.2475, 0.4963, 0.356], ["Si", 0.5054, 0.2562, 0.3594], ["Si", 0.7464, 0.9984, 0.3557], ["Si", 0.502, 0.7532, 0.3571], ["Si", 0.7507, 0.5009, 0.3585], ["Si", 0.125, 0.125, 0.3124], ["Si", 0.375, 0.375, 0.3124], ["Si", 0.125, 0.625, 0.3124], ["Si", 0.375, 0.875, 0.3124], ["Si", 0.625, 0.125, 0.3124], ["Si", 0.875, 0.375, 0.3124], ["Si", 0.625, 0.625, 0.3124], ["Si", 0.875, 0.875, 0.3124], ["Si", 0.0, 0.0, 0.2678], ["Si", 0.25, 0.25, 0.2678], ["Si", 0.0, 0.5, 0.2678], ["Si", 0.25, 0.75, 0.2678], ["Si", 0.5, 0.0, 0.2678], ["Si", 0.75, 0.25, 0.2678], ["Si", 0.5, 0.5, 0.2678], ["Si", 0.75, 0.75, 0.2678], ["Si", 0.125, 0.375, 0.2232], ["Si", 0.375, 0.125, 0.2232], ["Si", 0.125, 0.875, 0.2232], ["Si", 0.375, 0.625, 0.2232], ["Si", 0.625, 0.375, 0.2232], ["Si", 0.875, 0.125, 0.2232], ["Si", 0.625, 0.875, 0.2232], ["Si", 0.875, 0.625, 0.2232], ["Si", 0.0, 0.25, 0.1785], ["Si", 0.25, 0.0, 0.1785], ["Si", 0.0, 0.75, 0.1785], ["Si", 0.25, 0.5, 0.1785], ["Si", 0.5, 0.25, 0.1785], ["Si", 0.75, 0.0, 0.1785], ["Si", 0.5, 0.75, 0.1785], ["Si", 0.75, 0.5, 0.1785], ["Si", 0.125, 0.125, 0.1339], ["Si", 0.375, 0.375, 0.1339], ["Si", 0.125, 0.625, 0.1339], ["Si", 0.375, 0.875, 0.1339], ["Si", 0.625, 0.125, 0.1339], ["Si", 0.875, 0.375, 0.1339], ["Si", 0.625, 0.625, 0.1339], ["Si", 0.875, 0.875, 0.1339], ["Si", 0.9975, 0.9972, 0.0884], ["Si", 0.253, 0.2489, 0.0892], ["Si", 0.0005, 0.497, 0.0877], ["Si", 0.2507, 0.7521, 0.0901], ["Si", 0.5022, 0.9944, 0.089], ["Si", 0.7517, 0.2474, 0.0877], ["Si", 0.5012, 0.4952, 0.0906], ["Si", 0.7543, 0.7485, 0.0873], ["Si", 0.1307, 0.3726, 0.0431], ["Si", 0.3729, 0.116, 0.0454], ["Si", 0.1248, 0.8722, 0.0441], ["Si", 0.3768, 0.623, 0.0487], ["Si", 0.619, 0.3697, 0.044], ["Si", 0.8712, 0.116, 0.0413], ["Si", 0.6277, 0.8732, 0.042], ["Si", 0.8738, 0.6175, 0.0406], ["Si", 0.0258, 0.2206, 0.003], ["Si", 0.2291, 0.0155, 0.9997], ["Si", 0.0269, 0.7239, 0.0005], ["Si", 0.239, 0.5248, 0.0022], ["Si", 0.5101, 0.223, 0.0013], ["Si", 0.7195, 0.0192, 0.9935], ["Si", 0.5217, 0.7179, 0.0042], ["Si", 0.7214, 0.5096, 0.9985], ["O", 0.1199, 0.0321, 0.7296], ["Ti", 0.3453, 0.3055, 0.7291], ["O", 0.6444, 0.9366, 0.7089], ["O", 0.7041, 0.4499, 0.7362], ["Ti", 0.7995, 0.5251, 0.6919], ["O", 0.9196, 0.6074, 0.5687], ["O", 0.5272, 0.2435, 0.7145], ["O", 0.149, 0.5325, 0.6638], ["O", 0.2412, 0.2433, 0.5003], ["O", 0.1489, 0.0378, 0.8155], ["O", 0.9637, 0.2763, 0.9587], ["Ti", 0.52, 0.7246, 0.615], ["O", 0.8076, 0.6684, 0.8988], ["O", 0.5855, 0.2918, 0.6113], ["Ti", 0.6425, 0.1087, 0.702], ["O", 0.985, 0.7825, 0.9527], ["Ti", 0.7735, 0.1819, 0.8275], ["Ti", 0.2873, 0.0013, 0.7775], ["O", 0.3393, 0.7695, 0.8743], ["O", 0.8755, 0.8975, 0.8702], ["O", 0.7131, 0.1714, 0.7529], ["Ti", 0.9924, 0.9512, 0.8299], ["Ti", 0.8541, 0.0202, 0.6239], ["Ti", 0.887, 0.4628, 0.5401], ["O", 0.5121, 0.5733, 0.4897], ["O", 0.6935, 0.4776, 0.6502], ["O", 0.7574, 0.4399, 0.9527], ["O", 0.2049, 0.988, 0.6463], ["O", 0.4855, 0.7691, 0.5554], ["O", 0.8444, 0.0862, 0.5713], ["O", 0.1044, 0.1168, 0.5663], ["O", 0.8976, 0.9155, 0.6948], ["O", 0.5232, 0.9535, 0.9039], ["O", 0.1261, 0.6288, 0.4574], ["Ti", 0.3498, 0.3646, 0.9206], ["Ti", 0.0631, 0.4066, 0.6923], ["O", 0.7547, 0.15, 0.6583], ["O", 0.3801, 0.39, 0.4595], ["O", 0.2369, 0.4257, 0.5801], ["O", 0.804, 0.2149, 0.885], ["O", 0.9489, 0.4225, 0.8823], ["Ti", 0.3719, 0.8628, 0.5262], ["O", 0.1283, 0.1206, 0.9862], ["O", 0.119, 0.2969, 0.6509], ["O", 0.409, 0.6073, 0.6186], ["O", 0.6859, 0.321, 0.8167], ["Ti", 0.1967, 0.6848, 0.8478], ["O", 0.9501, 0.4867, 0.4858], ["O", 0.4353, 0.2649, 0.9569], ["O", 0.6796, 0.0513, 0.8417], ["Ti", 0.4198, 0.4882, 0.8264], ["O", 0.3026, 0.1689, 0.6847], ["O", 0.852, 0.6735, 0.6531], ["Ti", 0.8577, 0.3382, 0.9202], ["Ti", 0.1173, 0.9702, 0.5934], ["O", 0.7182, 0.7361, 0.4913], ["Ti", 0.9387, 0.1767, 0.5305], ["O", 0.4559, 0.9769, 0.4939], ["O", 0.0278, 0.3191, 0.5418], ["O", 0.2825, 0.9615, 0.9532], ["O", 0.1062, 0.6376, 0.7961], ["O", 0.2252, 0.4095, 0.7325], ["O", 0.5374, 0.7715, 0.767], ["Ti", 0.222, 0.6896, 0.7489], ["O", 0.0679, 0.7226, 0.7186], ["O", 0.0992, 0.3219, 0.8176], ["O", 0.6783, 0.6828, 0.5861], ["Ti", 0.0931, 0.1881, 0.7838], ["O", 0.2586, 0.5121, 0.8537], ["O", 0.8785, 0.882, 0.4593], ["O", 0.3344, 0.2033, 0.591], ["Ti", 0.7578, 0.8146, 0.6877], ["Ti", 0.2838, 0.4928, 0.6311], ["Ti", 0.3673, 0.0018, 0.6665], ["Ti", 0.4414, 0.2433, 0.6331], ["O", 0.6033, 0.7173, 0.6752], ["O", 0.6199, 0.1305, 0.9852], ["O", 0.6376, 0.8034, 0.8507], ["O", 0.0014, 0.0816, 0.643], ["O", 0.1325, 0.6227, 0.9873], ["O", 0.2447, 0.9038, 0.5629], ["O", 0.1936, 0.3191, 0.9038], ["Ti", 0.624, 0.3276, 0.7604], ["O", 0.8956, 0.3953, 0.67], ["O", 0.7487, 0.968, 0.944], ["O", 0.3905, 0.9553, 0.7233], ["O", 0.3411, 0.6597, 0.8012], ["O", 0.2105, 0.8455, 0.765], ["O", 0.5073, 0.088, 0.6522], ["Ti", 0.1116, 0.4193, 0.8669], ["O", 0.0515, 0.2457, 0.7273], ["O", 0.6218, 0.6175, 0.986], ["O", 0.6278, 0.1262, 0.4633], ["O", 0.839, 0.6337, 0.8134], ["Ti", 0.849, 0.7329, 0.5993], ["O", 0.4014, 0.934, 0.8122], ["Ti", 0.3899, 0.8692, 0.9211], ["O", 0.2804, 0.1788, 0.7697], ["Ti", 0.472, 0.7771, 0.82], ["O", 0.4485, 0.3885, 0.8724], ["O", 0.0903, 0.8273, 0.8581], ["O", 0.4509, 0.7643, 0.9599], ["Ti", 0.7448, 0.3263, 0.6299], ["O", 0.0034, 0.0704, 0.4892], ["O", 0.9599, 0.5065, 0.7365], ["Ti", 0.0326, 0.888, 0.7283], ["Ti", 0.944, 0.647, 0.7646], ["O", 0.9565, 0.8601, 0.7814], ["O", 0.8205, 0.2473, 0.4936], ["O", 0.5504, 0.5936, 0.837], ["Ti", 0.7155, 0.6513, 0.8504], ["O", 0.3143, 0.4909, 0.9571], ["O", 0.0785, 0.6161, 0.8855], ["O", 0.8284, 0.3426, 0.5818], ["O", 0.9356, 0.1173, 0.8097], ["Ti", 0.961, 0.7467, 0.8963], ["Ti", 0.1232, 0.1465, 0.6779], ["Ti", 0.1977, 0.2697, 0.5571], ["O", 0.4517, 0.3906, 0.7764], ["O", 0.7513, 0.8793, 0.6282], ["Ti", 0.4863, 0.7971, 0.7099], ["O", 0.376, 0.3834, 0.664], ["Ti", 0.6861, 0.9454, 0.887], ["Ti", 0.6332, 0.6333, 0.5256], ["O", 0.2999, 0.7719, 0.4856], ["O", 0.8068, 0.6929, 0.7295], ["O", 0.4363, 0.8532, 0.6463], ["O", 0.355, 0.6931, 0.7123], ["O", 0.9707, 0.8752, 0.5969], ["O", 0.727, 0.5, 0.5256]]}, "definitions": "The barrier for holes is the channel's valence edge less the insulator's, and that for electrons is the insulator's conduction edge less the channel's. By our own rule, the glass's valence edge passes over one filled level for every 20 anions, which in oxides usually puts it 0.2 to 0.7 eV under the highest, and with nitrogen can put it further. Its conduction edge passes over up to as many empty levels that are spread over fewer than ten atoms.", "notes_on_the_results": {"why_null": "Most of this design's stacks have no gap, so charge can cross their interfaces and pin the line-up. The mean barriers are left null, as are those of each stack with no gap."}, "run_times": ["r²SCAN and HSE06 on the channel's crystal in our DFT code (8 atoms): 26 s on 16 vCPUs (Intel Xeon).", "melt, quench and vibrations of the glass with PET-MAD, 6 runs (105 atoms): 1,273 to 3,228 s each on 4 vCPUs (AMD EPYC, Intel Xeon).", "r²SCAN relaxation of the glass in our DFT code, 6 runs (105 atoms): 143 to 1,404 s each on 16 vCPUs (AMD EPYC, Intel Xeon).", "levels of the glass in our DFT code, once with HSE06 and twice with dielectric-dependent PBE0, 6 runs (105 atoms): 282 to 732 s each on 16 vCPUs (AMD EPYC).", "melt and quench of the insulator on the channel with PET-MAD, 10 runs (218 atoms): 821 to 1,758 s each on 16 vCPUs (AMD EPYC, Intel Xeon).", "r²SCAN relaxation of the stack in our DFT code, 10 runs (218 atoms): 138 to 265 s each on 16 vCPUs (AMD EPYC)."]}